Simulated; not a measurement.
{"formula": "CsYZnSe3", "space_group": "Cmcm", "property": "Seebeck coefficient against doping and temperature", "of": {"carriers": "electrons"}, "method": {"name": "Boltzmann equation at a constant relaxation time, on HSE06's bands with spin–orbit coupling, as our own script fitted them to its levels and r²SCAN's", "program": "The DFT code and BoltzTraP2 26.3.1", "known_error": "In our only tests with gaps over 1 eV in r²SCAN, on three oxides and TiCoSb, whose gaps reach 2.2 eV, it fell short of all 14 measured coefficients, typically by a third. Our checks add no k-points between the lines that a note describes, so a value can occasionally be off by several times what they show, above all where many bands cross near an edge, as in a supercell."}, "notes": ["Each mass is that of one parabolic band with as many electrons and the same conductivity or Seebeck coefficient.", "While one sign of carrier conducts, the coefficient depends on how the relaxation time changes with energy, and not on its length. The second set of values has scattering in proportion to the density of states, which in doped crystals missed measurements by more, nearly always falling short, and sometimes had the wrong sign.", "The highest power factor is sought among the dopings of 10¹⁷ to 10²¹ per cm³ that give the coefficient the carriers' own sign, and leave the Fermi level within 0.5 eV of the gap.", "Doping only moves the Fermi level in the static crystal's bands, which is crude at 10²¹ per cm³. Phonon drag and polarons are left out, and whether the crystal can be so doped or so heated isn't calculated.", "The remaining notes are on the crystal's structure and ground state.", "The gap in r²SCAN+rVV10 is typically 20 to 30% too narrow, by our tests."], "caution": "Some of these results are doubtful; see the notes after them.", "values": {"net_doping_per_cm3": [1e+18, 1e+19, 1e+20, 1e+21], "seebeck_coefficient_microvolt_per_K": {"300 K": [-480, -287, -126, -33], "600 K": [-580, -383, -196, -63], "900 K": [-635, -437, -245, -91]}, "seebeck_coefficient_with_scattering_by_density_of_states_microvolt_per_K": {"300 K": [-413, -221, -77, 11], "600 K": [-518, -323, -148, -10], "900 K": [-576, -379, -191, -29]}, "seebeck_coefficient_by_axis_microvolt_per_K": {"a": {"300 K": [-483, -290, -129, -31], "600 K": [-585, -388, -200, -62], "900 K": [-639, -441, -248, -90]}, "b": {"300 K": [-442, -246, -70, null], "600 K": [-515, -317, -126, null], "900 K": [-559, -361, -167, null]}, "c": {"300 K": [-490, -298, -134, -45], "600 K": [-587, -390, -199, -75], "900 K": [-640, -442, -249, null]}}, "conductivity_over_relaxation_time_1e18_per_ohm_m_s": {"300 K": [0.047, 0.47, 4.5, 35], "600 K": [0.043, 0.43, 4.2, 34], "900 K": [0.04, 0.4, 3.9, 32]}, "conductivity_over_relaxation_time_by_axis_1e18_per_ohm_m_s": {"a": {"300 K": [0.1, 1.0, 10, 85], "600 K": [0.1, 0.99, 9.7, 82], "900 K": [0.094, 0.94, 9.2, 77]}, "b": {"300 K": [0.015, 0.14, 0.95, null], "600 K": [0.0089, 0.086, 0.66, null], "900 K": [0.0059, 0.058, 0.48, null]}, "c": {"300 K": [0.022, 0.22, 2.3, 18], "600 K": [0.022, 0.22, 2.2, 18], "900 K": [0.021, 0.21, 2.1, 18]}}, "fermi_level_above_the_conduction_band_bottom_eV": {"300 K": [-0.08, -0.01, 0.08, 0.34], "600 K": [-0.21, -0.09, 0.05, 0.33], "900 K": [-0.38, -0.2, 0.0, 0.3]}, "conductivity_mass_in_electron_masses": {"300 K": [0.6, 0.6, 0.63, 0.81], "600 K": [0.65, 0.65, 0.67, 0.83], "900 K": [0.7, 0.7, 0.72, 0.88]}, "seebeck_mass_in_electron_masses": {"300 K": [0.9, 0.92, 1.0, 1.1], "600 K": [0.98, 0.98, 1.0, 1.1], "900 K": [1.0, 1.0, 1.0, 1.1]}, "highest_power_factor_over_relaxation_time_1e10_W_per_m_K2_s": {"300 K": 7.0, "600 K": 17, "900 K": 29}, "doping_at_that_power_factor_per_cm3": {"300 K": 1e+20, "600 K": 2e+20, "900 K": 4e+20}, "seebeck_coefficient_at_that_power_factor_microvolt_per_K": {"300 K": -121, "600 K": -151, "900 K": -144}, "gap_of_these_bands_eV": 2.95}, "structure": {"cell": {"a": 4.129, "b": 15.784, "c": 10.908}, "sites": [["Cs", "4c", 0, 0.2589, 0.25], ["Y", "4a", 0, 0, 0], ["Zn", "4c", 0, 0.5409, 0.25], ["Se", "4c", 0, 0.946, 0.25], ["Se", "8f", 0, 0.3807, 0.5587]], "relaxed_in": "r²SCAN+rVV10", "starting_structure": "a measured one from the Crystallography Open Database"}, "ground_state": {"method": "r²SCAN+rVV10", "program": "dft", "energy_above_hull_meV_per_atom": 0, "magnetic_order": "none"}, "notes_on_the_results": {"notes": ["The bands are r²SCAN's, corrected by a fit to HSE06's own levels at 36 k-points. Near the edges the fit misses a point that is left out of it by about 2 meV, on average.", "The bands have a gap of 2.95 eV, against a gap of 2.50 eV in r²SCAN with spin–orbit coupling.", "Within 0.3 eV of their bottom, the conduction bands have minima at the zone-boundary point k = (0, 1, 0) (one valley) and at Γ (one valley, 0.07 eV higher). Here k is in the reciprocal axes of the conventional cell. Valleys with a barrier of under 15 meV between them count as one. Where two bands cross, the interpolation can make the crossing look like a valley.", "The sums count the calculated bands' states within 1.2 eV of the band edges, with BoltzTraP2's limit on the Fermi function's argument (fd._FD_XMAX) set to 60. For the second set, our script finds the mean squared velocity at each energy in bins of 0.005 meV, on up to eight randomly shifted k-meshes.", "BoltzTraP2 interpolated the bands from 242 k-points that symmetry leaves distinct, and misses further points near the edges by about 1 meV. The crystal's lattice planes lie up to 10.9 Å apart, so each k-point near a band edge was put on a line of 12 across the zone, at right angles to those planes. As a check, the sums were repeated with lines of half as many, and with a Fourier series that is smoother from one line to the next, each time with other random shifts. That changes the given tables of Seebeck coefficients and conductivities by 5% or less, with a coefficient's size taken as at least 86 μV/K and at most 500. Any that it changes by over 5%, or doesn't give, is null, as is an axis's coefficient wherever its conductivity is. So is any mass or power factor that rests on one, or itself changes by over 10%, or whose best doping isn't settled. The values along an axis are null wherever it conducts under 2% as well as the best, since the fit's errors of a few meV can exceed the bands' own dispersion along it.", "The values without an axis are for grains of all orientations side by side. It can conduct under 5% as well along b as it does at best, so the coefficient there is of little use."]}, "run_times": {"this_property": ["r²SCAN single point, 2 runs (12 atoms): 7 s (48 k-points) and 11 s (120 k-points) on 4 vCPUs (AMD EPYC).", "r²SCAN single point with band energies (12 atoms, 48 k-points, bands at 49 k-points): 7 s on 16 vCPUs (Intel Xeon).", "r²SCAN single point with band energies (12 atoms, 48 k-points, bands at 8 k-points): 14 s on 4 vCPUs (Intel Xeon).", "r²SCAN+SOC single point with band energies, 5 runs (12 atoms, 48 k-points): from 12 s (bands at 6 k-points) to 61 s (bands at 62 k-points) on 16 vCPUs (AMD EPYC), summing to 2.4 min.", "Gaussian-process model of a hybrid's correction to the bands, 3 runs: 1 s each on 4 vCPUs (Intel Xeon), summing to 3 s.", "HSE06+SOC single point with band energies, 3 runs (12 atoms, 12 k-points, light settings): from 58 s (bands at 9 k-points) to 81 s (bands at 12 k-points) on 32 vCPUs (AMD EPYC), summing to 3.3 min.", "r²SCAN+SOC single point with band energies, 2 runs (12 atoms, 48 k-points, bands at 60 k-points): 66 to 74 s each on 16 vCPUs (Intel Xeon).", "BoltzTraP2, band interpolation and Boltzmann transport, 3 runs (12 atoms, 11 bands): from 16 s to 16 s (both of those: 242 irreducible k-points) on 4 vCPUs (AMD EPYC), summing to 48 s.", "BoltzTraP2, band interpolation and search for valleys (12 atoms, 11 bands, 128 irreducible k-points): 4 s on 4 vCPUs (AMD EPYC).", "Together these used 3.1 vCPU-hours."]}}